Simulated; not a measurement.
{"material": "amorphous SiO₂/largely crystalline HfO₂ with an oxide layer of 75% Ac and 25% Eu", "family": "dipole layers between amorphous silica and largely crystalline hafnia", "design": {"dopant": "Eu", "codopant": "Ac", "share": 75}, "added_cations_1e14_per_cm2": {"Ac": 5.44, "Eu": 1.81}, "method": "Learned potentials made this structure. NEP89 quenched the two films, and PET-MAD relaxed them, and then, with every mass set to 25 u, melted the middle of the stack at 5000 K, held it at 3200 K for 4.5 ps, cooled it to 1400 K in 9 ps and then to 100 K, and relaxed it. r²SCAN in VASP at 420 eV (PAW, Γ point, dipole correction) then relaxed it for up to 12 steps, towards 0.12 eV/Å. Atoms tagged 0 stayed where the potentials put them, and those tagged 2 moved as one body. A threshold shift is the vacuum step of a blank, which is the same stack with a layer of HfO₂, less this stack's. The learned potential is poor for open 4f shells, so it melted Y in place of Eu, and only the DFT relaxation tells the two apart. There Eu is trivalent, with its 4f electrons held in the core, so their levels are left out of the gap. Our DFT code has no PAW file of Eu, Gd or Yb with 4f in the core, so VASP calculated these cells. The undoped ones are our DFT code's.", "check_against_measurements": "This method missed its check: for six elements, differences between mean shifts were 0.32 V off, where 0.25 was allowed and predicting no change gives 0.44. That supports a large change's direction, and not its size. The other quantities are unchecked. No measured shift was compared for Ac. No measured shift was compared for Eu.", "limits": "There is no silicon channel, gate metal or fixed charge, and the layer was put at the interface by hand. The potentials have no explicit long-range electrostatics. PET-MAD's energies favour large dipoles more than r²SCAN's do, so it probably exaggerates differences between layers. The slab's free faces can set its gap. The melt's height is fixed by an assumed volume for each oxide, which the added thickness mostly repeats.", "note": "This is one small glass. Its step scatters from glass to glass by 0.6 to 1.2 V, depending on the layer, so only the mean of many is a prediction. A state's shares are of its weight inside VASP's PAW spheres, and another division would give other shares.", "zero_of_the_shifts": "The blank only adds HfO₂ to HfO₂, which should shift nothing, yet its vacuum step lies 0.26 ± 0.05 V from that of the stack with no layer, for an unknown cause. So the zero of these shifts is unsure by about that much, and those from the blank were mostly more negative than the measured ones.", "threshold_shift_of_all_cells_V": {"mean": -0.591, "standard_error": 0.068, "cells": 127, "mean_from_the_stack_with_no_layer": -0.326}, "r2SCAN": {"vacuum_step_hafnia_less_silica_eV": -0.396, "slab_gap_eV": 3.801, "highest_filled_state_shares": {"O": 0.86, "Si": 0.0, "Hf": 0.04, "Eu": 0.09, "Ac": 0.01}, "lowest_empty_state_shares": {"O": 0.18, "Si": 0.0, "Hf": 0.79, "Eu": 0.01, "Ac": 0.01}, "threshold_shift_V": -1.459, "largest_force_left_eV_per_angstrom": 0.096, "dopants": {"Ac": {"effective_coordination_number": 5.41, "oxygen_bond_angstrom": 2.505, "share_of_its_oxygens_on_Si": 0.54, "share_of_its_oxygens_on_Hf": 0.46}, "Eu": {"effective_coordination_number": 4.47, "oxygen_bond_angstrom": 2.299, "share_of_its_oxygens_on_Si": 0.33, "share_of_its_oxygens_on_Hf": 0.56}}, "Si_O_Si_bridges": 41, "oxygens_on_one_Si": 14, "O_O_bonds": 0}, "structure_from_the_learned_potentials": {"cell_angstrom": [10.5, 10.5, 30.0], "elements": "O O O O O O O O O O Si O O Si O Si O Si Si Si O O Si O Si Si O O O O O O O O O Si Si Si Si O O O O Si Si Si Si O O O O O O Si O Si Si Si O Si Si O O O Si O O O O O O O Hf O O Hf O O O Hf Hf O Hf O Hf Hf Hf Hf O Hf O O Hf O O O Hf Hf Hf O O O O O O O O O O O O Hf Hf O Hf Hf O O O Hf O O Hf O O O O O Hf O O O O O O Hf O O Hf O O O O Hf Eu O Ac O Ac Ac O Ac O O O O O Ac O Eu Ac O O O", "tags": "00000010100110011001011100111000000101111111001101010010101110101011111111121122221111221121212211222221111222121122121111112121212212212211222211111111111111111111", "positions_angstrom": [[5.554, 1.892, 6.387], [6.562, 4.452, 5.879], [10.26, 9.547, 7.824], [0.335, 1.472, 8.943], [4.855, 10.169, 7.751], [3.696, 0.195, 5.411], [8.917, 4.746, 12.394], [0.95, 10.071, 5.498], [1.217, 8.901, 13.031], [6.982, 8.707, 7.852], [5.445, 3.518, 6.681], [5.773, 6.293, 13.327], [4.482, 0.654, 11.697], [2.313, 3.588, 6.315], [0.058, 5.784, 8.09], [3.616, 6.976, 9.791], [1.707, 10.425, 16.512], [0.138, 5.9, 6.475], [1.889, 1.726, 8.547], [6.578, 7.763, 13.441], [4.656, 7.613, 8.656], [2.197, 6.844, 9.005], [3.001, 0.226, 17.404], [7.975, 3.785, 9.894], [2.177, 0.62, 5.871], [10.296, 10.442, 9.153], [6.492, 3.822, 12.142], [1.873, 0.803, 12.121], [7.118, 0.187, 11.984], [8.821, 9.131, 5.794], [3.919, 3.954, 6.223], [5.776, 3.847, 8.271], [0.394, 7.495, 6.126], [2.238, 0.575, 7.479], [6.264, 9.827, 5.611], [5.67, 10.049, 11.643], [7.304, 8.705, 6.239], [3.119, 1.494, 11.336], [0.878, 6.002, 9.479], [9.354, 6.124, 14.866], [8.824, 0.079, 9.928], [6.6, 5.875, 10.156], [3.508, 7.929, 11.06], [2.709, 4.612, 11.186], [7.601, 5.665, 6.321], [6.919, 4.729, 9.075], [8.586, 0.65, 11.492], [5.453, 8.884, 12.785], [7.612, 5.646, 7.944], [3.875, 5.426, 10.371], [9.173, 5.46, 5.874], [8.662, 2.224, 11.722], [2.057, 3.175, 7.862], [10.387, 9.056, 6.282], [0.705, 9.74, 10.34], [5.102, 0.3, 6.267], [5.996, 4.613, 13.497], [5.566, 8.991, 8.617], [1.406, 4.605, 10.202], [0.812, 10.034, 11.977], [8.004, 3.689, 11.531], [7.103, 7.134, 5.784], [4.675, 4.019, 14.125], [1.957, 2.213, 5.448], [9.036, 4.751, 14.076], [1.336, 4.87, 5.965], [5.906, 9.423, 10.144], [8.329, 3.236, 17.07], [3.114, 3.084, 11.724], [10.394, 6.769, 10.455], [2.917, 1.469, 9.747], [9.784, 0.004, 12.375], [10.105, 5.437, 20.595], [10.017, 3.526, 14.508], [8.301, 9.834, 20.639], [1.364, 7.308, 23.057], [4.709, 7.729, 17.205], [6.841, 4.44, 18.761], [8.364, 5.942, 24.533], [10.114, 4.643, 24.162], [4.866, 2.058, 23.06], [4.866, 5.939, 24.529], [1.447, 8.322, 19.22], [1.295, 7.462, 17.398], [3.289, 6.286, 17.162], [8.254, 8.359, 19.25], [6.612, 9.891, 24.159], [6.617, 4.646, 24.16], [8.634, 7.01, 20.724], [6.557, 0.491, 20.439], [6.613, 8.419, 22.767], [1.267, 3.017, 16.826], [1.363, 2.057, 23.061], [8.321, 4.444, 20.785], [1.363, 8.748, 24.582], [8.362, 0.69, 24.536], [4.922, 8.22, 19.245], [10.119, 0.423, 20.422], [10.112, 9.893, 24.16], [3.115, 3.168, 22.775], [10.114, 3.169, 22.774], [8.361, 8.748, 24.579], [4.868, 3.499, 24.586], [1.359, 1.815, 20.795], [3.182, 7.044, 19.176], [4.821, 9.759, 20.585], [4.796, 4.466, 20.392], [4.861, 0.689, 24.532], [10.114, 8.418, 22.77], [3.114, 8.42, 22.77], [8.347, 7.938, 17.243], [8.364, 7.307, 23.054], [3.1, 5.492, 20.495], [8.698, 0.007, 16.012], [4.863, 7.307, 23.055], [3.115, 4.643, 24.162], [10.076, 1.704, 18.762], [1.365, 5.938, 24.53], [6.804, 1.695, 18.875], [6.538, 5.518, 20.488], [1.423, 9.81, 20.668], [2.546, 6.101, 15.302], [1.246, 3.128, 18.882], [1.127, 6.996, 20.738], [8.365, 3.5, 24.586], [8.44, 1.795, 20.9], [10.111, 5.89, 22.574], [6.604, 6.992, 19.086], [8.364, 2.056, 23.062], [4.797, 1.747, 20.856], [1.363, 3.496, 24.589], [3.106, 0.641, 22.575], [10.123, 9.206, 18.958], [3.114, 5.892, 22.575], [10.11, 0.64, 22.576], [3.109, 0.504, 20.483], [4.864, 8.747, 24.583], [6.611, 0.641, 22.575], [8.356, 3.071, 19.123], [2.793, 1.505, 18.583], [1.361, 0.688, 24.534], [6.616, 5.891, 22.572], [6.617, 3.17, 22.772], [3.112, 9.894, 24.16], [6.714, 9.745, 16.51], [6.664, 8.133, 14.998], [10.239, 8.478, 15.806], [3.114, 9.577, 18.672], [4.876, 3.032, 18.24], [8.258, 7.487, 10.292], [7.37, 4.509, 14.46], [3.158, 7.513, 13.304], [6.575, 9.523, 18.737], [1.396, 4.404, 20.699], [4.907, 6.993, 20.961], [2.363, 5.36, 12.582], [4.497, 0.495, 16.823], [2.28, 3.876, 14.628], [10.085, 4.374, 18.871], [9.808, 2.016, 16.28], [7.113, 5.791, 16.687], [2.754, 4.59, 18.535], [7.878, 7.832, 12.549], [4.788, 4.99, 16.826]]}, "structure_after_r2SCAN": {"cell_angstrom": [10.5, 10.5, 30.0], "elements": "O O O O O O O O O O Si O O Si O Si O Si Si Si O O Si O Si Si O O O O O O O O O Si Si Si Si O O O O Si Si Si Si O O O O O O Si O Si Si Si O Si Si O O O Si O O O O O O O Hf O O Hf O O O Hf Hf O Hf O Hf Hf Hf Hf O Hf O O Hf O O O Hf Hf Hf O O O O O O O O O O O O Hf Hf O Hf Hf O O O Hf O O Hf O O O O O Hf O O O O O O Hf O O Hf O O O O Hf Eu O Ac O Ac Ac O Ac O O O O O Ac O Eu Ac O O O", "tags": "00000010100110011001011100111000000101111111001101010010101110101011111111121122221111221121212211222221111222121122121111112121212212212211222211111111111111111111", "positions_angstrom": [[5.554, 1.892, 6.387], [6.562, 4.452, 5.879], [10.26, 9.547, 7.824], [0.335, 1.472, 8.943], [4.855, 10.169, 7.751], [3.696, 0.195, 5.411], [8.971, 4.835, 12.21], [0.95, 10.071, 5.498], [1.199, 8.953, 13.039], [6.982, 8.707, 7.852], [5.445, 3.518, 6.681], [5.856, 6.314, 13.188], [4.501, 0.675, 11.651], [2.313, 3.588, 6.315], [0.058, 5.784, 8.09], [3.599, 7.003, 9.749], [1.779, 10.695, 16.31], [0.138, 5.9, 6.475], [1.889, 1.726, 8.547], [6.633, 7.791, 13.291], [4.656, 7.613, 8.656], [2.245, 6.774, 8.877], [3.078, 0.488, 17.195], [8.022, 3.773, 9.795], [2.177, 0.62, 5.871], [10.296, 10.442, 9.153], [6.574, 3.804, 12.044], [1.892, 0.818, 12.085], [7.114, 0.303, 11.942], [8.821, 9.131, 5.794], [3.919, 3.954, 6.223], [5.776, 3.847, 8.271], [0.394, 7.495, 6.126], [2.238, 0.575, 7.479], [6.264, 9.827, 5.611], [5.704, 10.092, 11.595], [7.304, 8.705, 6.239], [3.142, 1.506, 11.308], [0.937, 5.986, 9.447], [9.415, 6.269, 14.646], [8.821, 0.078, 9.899], [6.605, 5.861, 10.156], [3.431, 8.057, 10.924], [2.735, 4.617, 11.156], [7.601, 5.665, 6.321], [6.919, 4.729, 9.075], [8.604, 0.682, 11.453], [5.472, 8.916, 12.717], [7.612, 5.646, 7.944], [3.891, 5.487, 10.388], [9.173, 5.46, 5.874], [8.764, 2.257, 11.636], [2.057, 3.175, 7.862], [10.387, 9.056, 6.282], [0.715, 9.741, 10.323], [5.102, 0.3, 6.267], [6.094, 4.636, 13.379], [5.566, 8.991, 8.617], [1.454, 4.577, 10.141], [0.819, 10.062, 11.953], [8.08, 3.707, 11.428], [7.103, 7.134, 5.784], [4.789, 4.023, 14.018], [1.957, 2.213, 5.448], [9.132, 4.874, 13.89], [1.336, 4.87, 5.965], [5.95, 9.449, 10.114], [8.426, 3.435, 16.878], [3.159, 3.095, 11.668], [10.544, 6.812, 10.453], [2.931, 1.465, 9.721], [9.796, 0.041, 12.344], [10.191, 5.688, 20.35], [10.138, 3.668, 14.307], [8.389, 10.095, 20.402], [1.464, 7.559, 22.79], [4.77, 8.039, 16.998], [6.945, 4.664, 18.566], [8.463, 6.193, 24.266], [10.214, 4.894, 23.895], [4.966, 2.31, 22.793], [4.966, 6.19, 24.262], [1.552, 8.579, 18.992], [1.402, 7.693, 17.218], [3.387, 6.536, 16.986], [8.345, 8.61, 19.019], [6.712, 10.143, 23.892], [6.716, 4.897, 23.893], [8.726, 7.264, 20.489], [6.652, 0.729, 20.191], [6.712, 8.67, 22.5], [1.352, 3.219, 16.683], [1.463, 2.308, 22.794], [8.429, 4.704, 20.563], [1.462, 8.999, 24.315], [8.462, 0.941, 24.269], [5.02, 8.471, 19.015], [10.214, 0.639, 20.182], [10.212, 10.144, 23.893], [3.215, 3.42, 22.508], [10.214, 3.42, 22.507], [8.461, 9.0, 24.312], [4.967, 3.75, 24.319], [1.466, 2.068, 20.573], [3.288, 7.312, 18.98], [4.907, 10.012, 20.344], [4.879, 4.748, 20.16], [4.96, 0.941, 24.265], [10.214, 8.67, 22.503], [3.214, 8.671, 22.503], [8.467, 8.14, 17.064], [8.463, 7.558, 22.788], [3.169, 5.742, 20.252], [8.752, 0.152, 15.767], [4.963, 7.558, 22.788], [3.215, 4.894, 23.895], [10.175, 1.93, 18.572], [1.464, 6.189, 24.263], [6.917, 1.926, 18.651], [6.627, 5.768, 20.24], [1.537, 10.069, 20.433], [2.628, 6.262, 15.18], [1.328, 3.37, 18.689], [1.236, 7.241, 20.502], [8.465, 3.751, 24.319], [8.537, 2.046, 20.67], [10.211, 6.141, 22.307], [6.695, 7.24, 18.855], [8.464, 2.308, 22.795], [4.895, 1.996, 20.607], [1.463, 3.748, 24.322], [3.206, 0.892, 22.308], [10.22, 9.447, 18.778], [3.214, 6.143, 22.308], [10.209, 0.892, 22.31], [3.208, 0.751, 20.24], [4.963, 8.998, 24.316], [6.711, 0.892, 22.308], [8.454, 3.31, 18.909], [2.877, 1.752, 18.377], [1.461, 0.94, 24.267], [6.715, 6.142, 22.305], [6.716, 3.421, 22.506], [3.212, 10.146, 23.893], [6.738, 9.919, 16.261], [6.793, 8.16, 14.84], [10.33, 8.647, 15.549], [3.204, 9.834, 18.444], [4.978, 3.272, 18.02], [8.367, 7.44, 10.167], [7.488, 4.578, 14.306], [3.197, 7.562, 13.184], [6.669, 9.762, 18.533], [1.47, 4.662, 20.493], [5.02, 7.256, 20.726], [2.354, 5.379, 12.521], [4.564, 0.772, 16.599], [2.367, 3.968, 14.551], [10.178, 4.6, 18.656], [9.895, 2.135, 16.078], [7.272, 6.003, 16.48], [2.821, 4.848, 18.334], [7.891, 7.947, 12.351], [4.89, 5.275, 16.657]]}, "run_times": ["melt and quench of 2 cells with the learned potential PET-MAD, 64 runs (164 atoms): 3,180 to 7,196 s each on 4 vCPUs (AMD EPYC).", "r²SCAN relaxation in VASP, 128 runs (164 atoms): 1,221 to 12,076 s each on 16 vCPUs (AMD EPYC, Intel Xeon).", "HSE06 single point in VASP, 4 runs (164 atoms): 1,514 to 2,201 s each on 16 vCPUs (AMD EPYC)."]}